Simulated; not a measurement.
{"material": "amorphous Ga₉₄In₆ oxide", "family": "amorphous oxide semiconductors", "design": {"base": "Ga", "second": "In", "second_percent": 6, "third": null, "third_percent": 0, "fourth": null, "fourth_percent": 0}, "nominal_atomic_percent": {"Ga": 37.6, "In": 2.4, "O": 60.0}, "method": "The learned potential PET-MAD-S 1.6 cooled 6 melts of about 100 atoms (starting temperature 2800 to 3300 K) at 61 to 72 K/ps, with its pressure corrected to DFT's, to 45% of their starting temperature, and then to 300 K in a few ps. r²SCAN+rVV10 then relaxed each glass's atoms and volume at 0 K. Springs kept the hot anions from pairing. So fast a quench leaves more disorder than a real glass has, and the composition may really crystallise or unmix. VASP then calculated the cells in r²SCAN+rVV10 at one k-point, without spin. A cell counts as relaxed if no force is over 0.15 eV/Å. A learned potential proposes how the ions follow a strain or a field, and directions in which it slides are pinned. That can leave one cell's modulus a fifth too high. The moduli are Voigt's averages, an upper bound. Neighbours are counted within 1.32 times the cation's usual distance to its three nearest anions, and their means are over the cations. The mean bond length averages each kind of bond's median. The formation energy is from the elements' crystals and molecules, whose runs had their own cutoff and k-meshes, with no correction. The electrons' responses are plain r²SCAN's. The spectrum is of independent electrons on a finer mesh, with the empty bands raised by HSE06's shift. Tauc's line is fitted where α is 30,000 to 200,000 per cm, and no gap is given where it ends well below the cells' lowest transitions. The index is at 633 nm, from ε∞ in a finite field, with that spectrum's dispersion.", "check_against_measurements": {"summary": "Against measurements on dense films and bulk glasses of oxides and oxynitrides, this method's mean error, and its root-mean-square error in a change, were: density 1% low and 5% (45 cases); Young's modulus 18% low and 21% (29 cases); index 1% high and 3% (34 cases); dielectric constant κ 3% low and 37% (76 cases); Tauc gap 13% low and 23% (31 cases, and 1 with no value). Over amorphous materials of all sorts, they were 1% high and 2% for 50 bond lengths, and 1% high and 13% for 53 coordination numbers. No formation energy or thermal conductivity was compared.", "properties": {"density": {"bar": "met", "least_change_taken_as_resolved": "12%"}, "Young's modulus": {"bar": "missed, with an error in a change of 21% (23% among films), against a bar of 11% and 64% for predicting no change", "least_change_taken_as_resolved": "26%"}, "refractive index": {"bar": "missed, with an error in a change of 4.1% among films, against a bar of 3.5% and 19% for predicting no change", "least_change_taken_as_resolved": "7%"}, "dielectric constant κ": {"bar": "missed, with an error in a change of 37% (45% among films), against a bar of 15% and 90% for predicting no change", "least_change_taken_as_resolved": "57%"}, "mean bond length": {"bar": "missed, with an error in a change of 2.7% among films, against a bar of 2% and 22% for predicting no change", "least_change_taken_as_resolved": "4%"}, "mean coordination number": {"bar": "missed, with an error in a change of 13% (15% among films), against a bar of 10% and 69% for predicting no change", "least_change_taken_as_resolved": "17%"}}}, "density_g_per_cm3": {"mean": 5.32, "standard_error": 0.07, "cells": 6}, "youngs_modulus_gpa": {"mean": 120.649, "standard_error": 5.954, "cells": 6}, "refractive_index": {"mean": 1.897, "standard_error": 0.01, "cells": 4}, "static_dielectric_constant": {"mean": 10.902, "standard_error": 0.342, "cells": 4}, "mean_coordination": {"mean": 4.692, "standard_error": 0.056, "cells": 6}, "mean_bond_length_angstrom": {"mean": 1.911, "standard_error": 0.004, "cells": 6}, "formation_energy_ev_per_atom": {"mean": -1.988, "standard_error": 0.005, "cells": 6}, "reuss_lower_bound_on_youngs_modulus_gpa": 113.725, "neighbours": {"Ga": {"O": {"number": 4.624, "median_distance_angstrom": 1.893}}, "In": {"O": {"number": 5.786, "median_distance_angstrom": 2.144}}, "O": {"Ga": {"number": 2.903, "median_distance_angstrom": 1.893}, "In": {"number": 0.225, "median_distance_angstrom": 2.144}}}, "notes_on_the_results": {"remarks": ["HSE06's highest filled and lowest empty levels at Γ, which may be a defect's, lie 3.34, 3.45, 3.45, 3.22 eV apart in the cells. It puts the six levels on each side of the gap 1.22 eV further apart, on average, than r²SCAN does.", "No Tauc gap is given, since the fitted line ends below the cells' lowest transitions.", "The cells' own indices are 1.896, 1.915, 1.870, 1.906, and those cells' mean density is 5.297 g/cm³."]}, "run_times": ["melt and quench on the learned potential PET-MAD-S 1.6 (with VASP's single points, to correct its pressure), 6 runs (100 atoms): 2,442 to 5,435 s each on 16 vCPUs (AMD EPYC, Intel Xeon).", "r²SCAN+rVV10 relaxation in VASP, 6 runs (100 atoms): 618 to 6,853 s each on 16 vCPUs (AMD EPYC).", "r²SCAN response to a field in VASP, 4 runs (100 atoms): 1,347 to 3,016 s each on 16 vCPUs (AMD EPYC, Intel Xeon).", "r²SCAN+rVV10 force constants in VASP, 4 runs (100 atoms): 1,386 to 2,170 s each on 16 vCPUs (AMD EPYC).", "r²SCAN+rVV10 elastic constants in VASP, 6 runs (100 atoms): 1,715 to 3,719 s each on 16 vCPUs (AMD EPYC, Intel Xeon).", "HSE06 levels in VASP, 4 runs (100 atoms): 387 to 572 s each on 16 vCPUs (AMD EPYC).", "r²SCAN optical spectrum in VASP, 4 runs (100 atoms): 1,150 to 2,207 s each on 16 vCPUs (AMD EPYC, Intel Xeon)."]}